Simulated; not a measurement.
{"series": "On α-AlF₃(01-12) at its fivefold site, one Al atom takes one SCH₃ after another", "what_changes": "their number", "about": "These values are gathered from the members' own records, and the series may have further members that aren't given here. A pair of members is compared in the methods that have both. The methods disagree on it if two put it in opposite orders, each by more than any stated margin, and it's otherwise too close to tell if one is within that margin. Signs are counted likewise. A percentage is null where the mean size is within the margin. Agreement between methods doesn't show that they're right.", "quantities": [{"quantity": "the energy to take up the last ligand from its acid, in eV", "methods_and_checks": ["A model of a step in thermal atomic layer etching. Materials and reagents are varied systematically, so this pair needn't be a known or workable etch. Each value is the energy of its equation's right side less the left, so a large positive one is a very unfavourable step. What isn't in square brackets is a gas. Each gas is the one written molecule, though some would condense or form dimers, as those of Al and Ga do strongly. Plane-wave PAW DFT, with no zero-point terms. Learned potentials proposed the structures, r²SCAN+rVV10 converged them, and any other method is a single point on those. RPBE has no dispersion term, so can put a state that dispersion binds, as it does a large adsorbed molecule, far too high. This sort missed our check against the temperatures at which chlorosilanes and TiCl₄ begin to etch fluoride powders, which tests only an order. Over 17 cases, the energy of an atom's whole removal from one flat face in r²SCAN+rVV10 put 28 of 38 like pairs (74%) in the measured order, where the mark was 75% and chance gives 50%. Those cases rest on seven slabs, and no other ligand or sort of surface was tested. With two or more ligands on the atom, one search alone can miss a far lower form. "], "members": [{"member": "1", "note": "[surface] + CH₃SH → [Al with 1 SCH₃] + HF.", "r²SCAN+rVV10": 0.73, "HSE06-D3(BJ)": 0.61, "rev-vdW-DF2": 0.67, "RPBE": 1.05, "ωB97M-V": 0.7}, {"member": "2", "note": "[Al with 1 SCH₃] + CH₃SH → [Al with 2 SCH₃] + HF. By a learned potential, the surface with 2 SCH₃ on its Al atom and 2 F fewer is metastable by about 0.3 eV.", "r²SCAN+rVV10": 1.14, "HSE06-D3(BJ)": 0.95, "rev-vdW-DF2": 1.11, "RPBE": 1.59, "ωB97M-V": 1.11}, {"member": "3", "note": "[Al with 2 SCH₃] + CH₃SH → [Al with 3 SCH₃] + HF. With 3 SCH₃, 1 of the surface's own F has gone to a new site, and that state's energy includes this, on which the methods can differ much. By a learned potential, the surface with 3 SCH₃ on its Al atom and 3 F fewer is metastable by about 1.8 eV.", "r²SCAN+rVV10": 2.1, "HSE06-D3(BJ)": 1.85, "rev-vdW-DF2": 1.87, "RPBE": 1.96, "ωB97M-V": 2.05}], "agreement": {"margin": 0.03, "all methods but RPBE": {"on_each_member's_sign": {"agree": 3, "disagree": 0}, "on_each_pair's_order": {"agree": 3, "disagree": 0}}, "all methods": {"on_each_member's_sign": {"agree": 3, "disagree": 0}, "on_each_pair's_order": {"agree": 3, "disagree": 0}}, "HSE06-D3(BJ) against r²SCAN+rVV10": {"on_each_member's_sign": {"agree": 3, "disagree": 0}, "on_each_pair's_order": {"agree": 3, "disagree": 0}, "mean_difference": -0.187, "mean_absolute_difference_as_percent_of_the_mean_size": 14.1, "mean_absolute_difference_in_changes_between_members_as_percent_of_their_mean_size": 9.5}, "rev-vdW-DF2 against r²SCAN+rVV10": {"on_each_member's_sign": {"agree": 3, "disagree": 0}, "on_each_pair's_order": {"agree": 3, "disagree": 0}, "mean_difference": -0.107, "mean_absolute_difference_as_percent_of_the_mean_size": 8.1, "mean_absolute_difference_in_changes_between_members_as_percent_of_their_mean_size": 14.6}, "ωB97M-V against r²SCAN+rVV10": {"on_each_member's_sign": {"agree": 3, "disagree": 0}, "on_each_pair's_order": {"agree": 3, "disagree": 0}, "mean_difference": -0.0367, "mean_absolute_difference_as_percent_of_the_mean_size": 2.8, "mean_absolute_difference_in_changes_between_members_as_percent_of_their_mean_size": 1.5}, "RPBE against r²SCAN+rVV10": {"on_each_member's_sign": {"agree": 3, "disagree": 0}, "on_each_pair's_order": {"agree": 3, "disagree": 0}, "mean_difference": 0.21, "mean_absolute_difference_as_percent_of_the_mean_size": 22.9, "mean_absolute_difference_in_changes_between_members_as_percent_of_their_mean_size": 43.1}}}, {"quantity": "the energy for the atom to leave with its ligands, in eV", "methods_and_checks": ["A model of a step in thermal atomic layer etching. Materials and reagents are varied systematically, so this pair needn't be a known or workable etch. Each value is the energy of its equation's right side less the left, so a large positive one is a very unfavourable step. What isn't in square brackets is a gas. Each gas is the one written molecule, though some would condense or form dimers, as those of Al and Ga do strongly. Plane-wave PAW DFT, with no zero-point terms. Learned potentials proposed the structures, r²SCAN+rVV10 converged them, and any other method is a single point on those. RPBE has no dispersion term, so can put a state that dispersion binds, as it does a large adsorbed molecule, far too high. This sort missed our check against the temperatures at which chlorosilanes and TiCl₄ begin to etch fluoride powders, which tests only an order. Over 17 cases, the energy of an atom's whole removal from one flat face in r²SCAN+rVV10 put 28 of 38 like pairs (74%) in the measured order, where the mark was 75% and chance gives 50%. Those cases rest on seven slabs, and no other ligand or sort of surface was tested. With two or more ligands on the atom, one search alone can miss a far lower form. "], "members": [{"member": "1", "note": "[Al with 1 SCH₃] → [vacancy] + AlF₂(SCH₃). In r²SCAN+rVV10 the vacancy can heal by 0.7 eV.", "r²SCAN+rVV10": 5.68, "HSE06-D3(BJ)": 5.25, "rev-vdW-DF2": 4.79, "RPBE": 2.86, "ωB97M-V": 5.49}, {"member": "2", "note": "[Al with 2 SCH₃] → [vacancy] + AlF(SCH₃)₂. By a learned potential, the surface with 2 SCH₃ on its Al atom and 2 F fewer is metastable by about 0.3 eV. In r²SCAN+rVV10 the vacancy can heal by 0.7 eV.", "r²SCAN+rVV10": 5.31, "HSE06-D3(BJ)": 4.97, "rev-vdW-DF2": 4.44, "RPBE": 2.03, "ωB97M-V": 5.17}, {"member": "3", "note": "[Al with 3 SCH₃] → [vacancy] + Al(SCH₃)₃. With 3 SCH₃, 1 of the surface's own F has gone to a new site, and that state's energy includes this, on which the methods can differ much. By a learned potential, the surface with 3 SCH₃ on its Al atom and 3 F fewer is metastable by about 1.8 eV. In r²SCAN+rVV10 the vacancy can heal by 0.7 eV.", "r²SCAN+rVV10": 4.0, "HSE06-D3(BJ)": 3.77, "rev-vdW-DF2": 3.32, "RPBE": 0.86, "ωB97M-V": 3.9}], "agreement": {"margin": 0.03, "all methods but RPBE": {"on_each_member's_sign": {"agree": 3, "disagree": 0}, "on_each_pair's_order": {"agree": 3, "disagree": 0}}, "all methods": {"on_each_member's_sign": {"agree": 3, "disagree": 0}, "on_each_pair's_order": {"agree": 3, "disagree": 0}}, "HSE06-D3(BJ) against r²SCAN+rVV10": {"on_each_member's_sign": {"agree": 3, "disagree": 0}, "on_each_pair's_order": {"agree": 3, "disagree": 0}, "mean_difference": -0.333, "mean_absolute_difference_as_percent_of_the_mean_size": 6.7, "mean_absolute_difference_in_changes_between_members_as_percent_of_their_mean_size": 11.9}, "rev-vdW-DF2 against r²SCAN+rVV10": {"on_each_member's_sign": {"agree": 3, "disagree": 0}, "on_each_pair's_order": {"agree": 3, "disagree": 0}, "mean_difference": -0.813, "mean_absolute_difference_as_percent_of_the_mean_size": 16.3, "mean_absolute_difference_in_changes_between_members_as_percent_of_their_mean_size": 12.5}, "ωB97M-V against r²SCAN+rVV10": {"on_each_member's_sign": {"agree": 3, "disagree": 0}, "on_each_pair's_order": {"agree": 3, "disagree": 0}, "mean_difference": -0.143, "mean_absolute_difference_as_percent_of_the_mean_size": 2.9, "mean_absolute_difference_in_changes_between_members_as_percent_of_their_mean_size": 5.4}, "RPBE against r²SCAN+rVV10": {"on_each_member's_sign": {"agree": 3, "disagree": 0}, "on_each_pair's_order": {"agree": 3, "disagree": 0}, "mean_difference": -3.08, "mean_absolute_difference_as_percent_of_the_mean_size": 61.6, "mean_absolute_difference_in_changes_between_members_as_percent_of_their_mean_size": 27.4}}}, {"quantity": "the energy of the whole removal from this site, in eV", "methods_and_checks": ["A model of a step in thermal atomic layer etching. Materials and reagents are varied systematically, so this pair needn't be a known or workable etch. Each value is the energy of its equation's right side less the left, so a large positive one is a very unfavourable step. What isn't in square brackets is a gas. Each gas is the one written molecule, though some would condense or form dimers, as those of Al and Ga do strongly. Plane-wave PAW DFT, with no zero-point terms. Learned potentials proposed the structures, r²SCAN+rVV10 converged them, and any other method is a single point on those. RPBE has no dispersion term, so can put a state that dispersion binds, as it does a large adsorbed molecule, far too high. This sort missed our check against the temperatures at which chlorosilanes and TiCl₄ begin to etch fluoride powders, which tests only an order. Over 17 cases, the energy of an atom's whole removal from one flat face in r²SCAN+rVV10 put 28 of 38 like pairs (74%) in the measured order, where the mark was 75% and chance gives 50%. Those cases rest on seven slabs, and no other ligand or sort of surface was tested. With two or more ligands on the atom, one search alone can miss a far lower form. "], "members": [{"member": "1", "note": "[surface] + CH₃SH → [vacancy] + AlF₂(SCH₃) + HF. In r²SCAN+rVV10 the vacancy can heal by 0.7 eV.", "r²SCAN+rVV10": 6.41, "HSE06-D3(BJ)": 5.86, "rev-vdW-DF2": 5.46, "RPBE": 3.91, "ωB97M-V": 6.19}, {"member": "2", "note": "[surface] + 2 CH₃SH → [vacancy] + AlF(SCH₃)₂ + 2 HF. In r²SCAN+rVV10 the vacancy can heal by 0.7 eV.", "r²SCAN+rVV10": 7.18, "HSE06-D3(BJ)": 6.53, "rev-vdW-DF2": 6.21, "RPBE": 4.68, "ωB97M-V": 6.98}, {"member": "3", "note": "[surface] + 3 CH₃SH → [vacancy] + Al(SCH₃)₃ + 3 HF. In r²SCAN+rVV10 the vacancy can heal by 0.7 eV.", "r²SCAN+rVV10": 7.96, "HSE06-D3(BJ)": 7.18, "rev-vdW-DF2": 6.97, "RPBE": 5.46, "ωB97M-V": 7.76}], "agreement": {"margin": 0.03, "all methods but RPBE": {"on_each_member's_sign": {"agree": 3, "disagree": 0}, "on_each_pair's_order": {"agree": 3, "disagree": 0}}, "all methods": {"on_each_member's_sign": {"agree": 3, "disagree": 0}, "on_each_pair's_order": {"agree": 3, "disagree": 0}}, "HSE06-D3(BJ) against r²SCAN+rVV10": {"on_each_member's_sign": {"agree": 3, "disagree": 0}, "on_each_pair's_order": {"agree": 3, "disagree": 0}, "mean_difference": -0.66, "mean_absolute_difference_as_percent_of_the_mean_size": 9.2, "mean_absolute_difference_in_changes_between_members_as_percent_of_their_mean_size": 14.8}, "rev-vdW-DF2 against r²SCAN+rVV10": {"on_each_member's_sign": {"agree": 3, "disagree": 0}, "on_each_pair's_order": {"agree": 3, "disagree": 0}, "mean_difference": -0.97, "mean_absolute_difference_as_percent_of_the_mean_size": 13.5, "mean_absolute_difference_in_changes_between_members_as_percent_of_their_mean_size": 2.6}, "ωB97M-V against r²SCAN+rVV10": {"on_each_member's_sign": {"agree": 3, "disagree": 0}, "on_each_pair's_order": {"agree": 3, "disagree": 0}, "mean_difference": -0.207, "mean_absolute_difference_as_percent_of_the_mean_size": 2.9, "mean_absolute_difference_in_changes_between_members_as_percent_of_their_mean_size": 1.3}, "RPBE against r²SCAN+rVV10": {"on_each_member's_sign": {"agree": 3, "disagree": 0}, "on_each_pair's_order": {"agree": 3, "disagree": 0}, "mean_difference": -2.5, "mean_absolute_difference_as_percent_of_the_mean_size": 34.8, "mean_absolute_difference_in_changes_between_members_as_percent_of_their_mean_size": 0.0}}}, {"quantity": "the energy of the whole removal from the bulk crystal, in eV", "methods_and_checks": ["A model of a step in thermal atomic layer etching. Materials and reagents are varied systematically, so this pair needn't be a known or workable etch. Each value is the energy of its equation's right side less the left, so a large positive one is a very unfavourable step. What isn't in square brackets is a gas. Each gas is the one written molecule, though some would condense or form dimers, as those of Al and Ga do strongly. Plane-wave PAW DFT, with no zero-point terms. Learned potentials proposed the structures, r²SCAN+rVV10 converged them, and any other method is a single point on those. RPBE has no dispersion term, so can put a state that dispersion binds, as it does a large adsorbed molecule, far too high. This sort missed our check against the temperatures at which chlorosilanes and TiCl₄ begin to etch fluoride powders, which tests only an order. Over 17 cases, the energy of an atom's whole removal from one flat face in r²SCAN+rVV10 put 28 of 38 like pairs (74%) in the measured order, where the mark was 75% and chance gives 50%. Those cases rest on seven slabs, and no other ligand or sort of surface was tested. With two or more ligands on the atom, one search alone can miss a far lower form. "], "members": [{"member": "1", "note": "[Al's share of the crystal] + CH₃SH → AlF₂(SCH₃) + HF.", "r²SCAN+rVV10": 4.15, "HSE06-D3(BJ)": 3.77, "rev-vdW-DF2": 3.53, "RPBE": 2.49, "ωB97M-V": 3.98}, {"member": "2", "note": "[Al's share of the crystal] + 2 CH₃SH → AlF(SCH₃)₂ + 2 HF.", "r²SCAN+rVV10": 4.92, "HSE06-D3(BJ)": 4.43, "rev-vdW-DF2": 4.29, "RPBE": 3.25, "ωB97M-V": 4.77}, {"member": "3", "note": "[Al's share of the crystal] + 3 CH₃SH → Al(SCH₃)₃ + 3 HF.", "r²SCAN+rVV10": 5.7, "HSE06-D3(BJ)": 5.09, "rev-vdW-DF2": 5.04, "RPBE": 4.04, "ωB97M-V": 5.55}], "agreement": {"margin": 0.03, "all methods but RPBE": {"on_each_member's_sign": {"agree": 3, "disagree": 0}, "on_each_pair's_order": {"agree": 3, "disagree": 0}}, "all methods": {"on_each_member's_sign": {"agree": 3, "disagree": 0}, "on_each_pair's_order": {"agree": 3, "disagree": 0}}, "HSE06-D3(BJ) against r²SCAN+rVV10": {"on_each_member's_sign": {"agree": 3, "disagree": 0}, "on_each_pair's_order": {"agree": 3, "disagree": 0}, "mean_difference": -0.493, "mean_absolute_difference_as_percent_of_the_mean_size": 10.0, "mean_absolute_difference_in_changes_between_members_as_percent_of_their_mean_size": 14.8}, "rev-vdW-DF2 against r²SCAN+rVV10": {"on_each_member's_sign": {"agree": 3, "disagree": 0}, "on_each_pair's_order": {"agree": 3, "disagree": 0}, "mean_difference": -0.637, "mean_absolute_difference_as_percent_of_the_mean_size": 12.9, "mean_absolute_difference_in_changes_between_members_as_percent_of_their_mean_size": 2.6}, "ωB97M-V against r²SCAN+rVV10": {"on_each_member's_sign": {"agree": 3, "disagree": 0}, "on_each_pair's_order": {"agree": 3, "disagree": 0}, "mean_difference": -0.157, "mean_absolute_difference_as_percent_of_the_mean_size": 3.2, "mean_absolute_difference_in_changes_between_members_as_percent_of_their_mean_size": 1.3}, "RPBE against r²SCAN+rVV10": {"on_each_member's_sign": {"agree": 3, "disagree": 0}, "on_each_pair's_order": {"agree": 3, "disagree": 0}, "mean_difference": -1.66, "mean_absolute_difference_as_percent_of_the_mean_size": 33.8, "mean_absolute_difference_in_changes_between_members_as_percent_of_their_mean_size": 0.6}}}]}